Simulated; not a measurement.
{"formula": "La2PdSn6", "space_group": "Amm2", "property": "optical response and colour of a metal", "method": {"name": "r²SCAN", "program": "dft", "known_error": "In our tests on 21 metals, its reflectance near 633 nm missed the measured one by 4 percentage points in the median, but by 19 to 28 in copper, TiN and AuAl₂, and in an earlier test by 38 in VN."}, "notes": ["The spectrum is that of independent particles, without local fields or spin–orbit coupling. The free electrons' damping isn't calculated, but taken as 0.1 eV. The transitions between bands are smeared by 0.1 eV, and their lifetimes, which would smooth peaks and dips, are left out.", "A reflectance is a flat surface's at normal incidence, and the colour is that of its mirror reflection in daylight. They and ε are means over polarisations. The film is free-standing and has that mean ε, and the sunlight is AM1.5G. The sphere is far smaller than the wavelength, and a value for a range is a mean over photon energy.", "r²SCAN misplaces the f levels of La, so the transitions from or to them are unreliable.", "The lowest plasmon is taken as the first energy at which ε₁ rises through zero with an ε₂ under 2, or under 5 if that zero is sharp. The strongest peak of energy loss can lie far higher. Over 8 eV ε₁ often grazes zero, so the plasmon can be many eV wide, and another zero could have counted. Its energy hasn't been tested against measurement."], "caution": "The crystal's structure or ground state is in some doubt; see the notes after the results.", "values": {"unscreened_plasma_energy_of_free_electrons_eV": 3.4, "least_unscreened_plasma_energy_over_polarisations_eV": 1.76, "polarisation_of_plasmon_and_onset": "along b", "lowest_plasmon_eV": 12.94, "interband_onset_eV": null, "reflectance_percent": {"450 nm": 52, "550 nm": 55, "633 nm": 58, "650 nm": 59}, "permittivity_at_633_nm": {"ε1": -0.87, "ε2": 18}, "interband_ε2": {"0.5 eV": 57, "0.75 eV": 55, "1 eV": 38, "1.25 eV": 30, "1.5 eV": 26, "2 eV": 18, "3 eV": 16, "5 eV": 7.6}, "plasmonic_quality_−ε1/ε2_at_633_nm": 0.05, "colour_CIELAB": {"L*": 79, "a*": 2, "b*": 3, "C*": 3}, "sunlight_absorbed_by_an_opaque_piece_percent": 40, "daylight_through_a_10_nm_film_percent": 25, "width_of_hyperbolic_range_eV": 0.0, "absorption_of_a_small_sphere_in_water_um2_per_um3": {"400 to 700 nm": 15, "700 to 1350 nm": 4.2}, "mean_interband_ε2_from_800_to_2500_nm": 40}, "structure": {"cell": {"a": 4.524, "b": 4.503, "c": 24.327}, "sites": [["La", "2a", 0, 0, 0], ["La", "2a", 0, 0, 0.3346], ["Pd", "2b", 0.5, 0, 0.5548], ["Sn", "2a", 0, 0, 0.6139], ["Sn", "2a", 0, 0, 0.7314], ["Sn", "2b", 0.5, 0, 0.114], ["Sn", "2b", 0.5, 0, 0.2319], ["Sn", "2b", 0.5, 0, 0.4479], ["Sn", "2b", 0.5, 0, 0.874]], "relaxed_in": "r²SCAN", "starting_structure": "a calculated one from the Alexandria database"}, "ground_state": {"method": "r²SCAN", "program": "dft", "energy_above_hull_meV_per_atom": 27, "magnetic_order": "none"}, "notes_on_the_results": {"notes": ["The free electrons' plasma energy is 3.40 eV (3.9 along a, 4.1 along b and 1.8 along c). The plasmon is given for light polarised along b, where the crystal conducts best. With the transitions between bands, the lowest plasmon lies at 12.94 eV, where that polarisation's ε₁ rises through zero and ε₂, with the free electrons' part, is 0.37.", "For light polarised along b, the ε₂ of the transitions between bands is already over 1 at 0.3 eV, the lowest energy that is looked at, so no onset is given. A clear window, in which it stays under 1 just above the plasmon, is looked for only where the plasmon lies under 5 eV.", "At 633 nm, by axis, ε is −8.2 + 15i along a, −7.8 + 18i along b and 13 + 22i along c. Depending on the polarisation, it reflects 62% along a, 62% along b and 51% along c, a contrast of 11 points.", "The absorption of a small sphere of it in water has no strong, clear peak between 0.5 and 5 eV, but rises to 68 μm² per μm³ by 5 eV. The sphere's plasmon needs ε₁ near −3.5 and a small ε₂.", "From 0.3 eV, the lowest energy that is looked at, to 3.15 eV, ε₁ is negative for one polarisation and positive for another. But to count as hyperbolic it has to be larger in size than ε₂ in both, and no such range is 0.05 eV wide. Within that stretch it comes nearest at 1.76 eV, where ε is −13 + 20i along a, −11 + 20i along b and 15 + 21i along c.", "The remaining notes are on the crystal's structure and ground state.", "The crystal lies 27 meV per atom above another structure of this formula, one built by analogy with a form of Dy₂PdGe₆, in space group Cmce."]}, "run_times": {"this_property": ["r²SCAN single point with independent-particle optics (9 atoms, 240 k-points, 160 bands, k·p interpolation between the k-points): 3.4 min on 4 vCPUs (AMD EPYC)."]}}